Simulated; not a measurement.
{"formula": "Sr2Au2Ge3", "space_group": "Cmcm", "property": "optical response and colour of a metal", "method": {"name": "r²SCAN", "program": "dft", "known_error": "In our tests on 21 metals, its reflectance near 633 nm missed the measured one by 4 percentage points in the median, but by 19 to 28 in copper, TiN and AuAl₂, and in an earlier test by 38 in VN."}, "notes": ["The spectrum is that of independent particles, without local fields or spin–orbit coupling. The free electrons' damping isn't calculated, but taken as 0.1 eV. The transitions between bands are smeared by 0.1 eV, and their lifetimes, which would smooth peaks and dips, are left out.", "A reflectance is a flat surface's at normal incidence, and the colour is that of its mirror reflection in daylight. They and ε are means over polarisations. The film is free-standing and has that mean ε, and the sunlight is AM1.5G. The sphere is far smaller than the wavelength, and a value for a range is a mean over photon energy.", "r²SCAN puts the filled d bands of Au too high, so any transitions from them begin too low, in a true metal by some tenths of an eV.", "The lowest plasmon is taken as the first energy at which ε₁ rises through zero with an ε₂ under 2, or under 5 if that zero is sharp. The strongest peak of energy loss can lie far higher. Over 8 eV ε₁ often grazes zero, so the plasmon can be many eV wide, and another zero could have counted. Its energy hasn't been tested against measurement."], "values": {"unscreened_plasma_energy_of_free_electrons_eV": 3.46, "least_unscreened_plasma_energy_over_polarisations_eV": 2.69, "polarisation_of_plasmon_and_onset": "along a", "lowest_plasmon_eV": 12.89, "interband_onset_eV": null, "reflectance_percent": {"450 nm": 52, "550 nm": 48, "633 nm": 44, "650 nm": 44}, "permittivity_at_633_nm": {"ε1": 7.1, "ε2": 18}, "interband_ε2": {"0.5 eV": 25, "0.75 eV": 16, "1 eV": 19, "1.25 eV": 16, "1.5 eV": 14, "2 eV": 18, "3 eV": 14, "5 eV": 6.1}, "colour_CIELAB": {"L*": 74, "a*": -1, "b*": -4, "C*": 4}, "sunlight_absorbed_by_an_opaque_piece_percent": 50, "daylight_through_a_10_nm_film_percent": 24, "width_of_hyperbolic_range_eV": 0.0, "absorption_of_a_small_sphere_in_water_um2_per_um3": {"400 to 700 nm": 13, "700 to 1350 nm": 7.9}, "mean_interband_ε2_from_800_to_2500_nm": 17}, "structure": {"cell": {"a": 4.641, "b": 19.463, "c": 7.134}, "sites": [["Sr", "4c", 0, 0.0607, 0.25], ["Sr", "4c", 0, 0.84, 0.25], ["Au", "8f", 0, 0.3174, 0.5548], ["Ge", "4c", 0, 0.2283, 0.25], ["Ge", "8f", 0, 0.4437, 0.0771]], "relaxed_in": "r²SCAN", "starting_structure": "a calculated one from the Alexandria database"}, "ground_state": {"method": "r²SCAN", "program": "dft", "energy_above_hull_meV_per_atom": 66, "magnetic_order": "none"}, "notes_on_the_results": {"notes": ["The free electrons' plasma energy is 3.46 eV (4.3 along a, 2.7 along b and 3.1 along c). The plasmon is given for light polarised along a, where the crystal conducts best. That polarisation's ε₁ first rises through zero at 1.43 eV, but with an ε₂ of 5.6 that is too damped to count as a plasmon. The lowest zero that is sharp, or has little loss, is the plasmon at 12.89 eV.", "Up to 8 eV, the mean ε₂ of the transitions between bands has a local peak of 19 at 2.2 eV. For light polarised along a, the ε₂ of the transitions between bands is already over 1 at 0.3 eV, the lowest energy that is looked at, so no onset is given. A clear window, in which it stays under 1 just above the plasmon, is looked for only where the plasmon lies under 5 eV.", "At 633 nm, by axis, ε is 4.3 + 5.2i along a, 4.1 + 25i along b and 13 + 23i along c. Depending on the polarisation, it reflects 25% along a, 55% along b and 51% along c, a contrast of 30 points.", "Between 0.5 and 5 eV, a small sphere of it in water absorbs with its most prominent peak at 1.32 eV, where its cross-section for each volume is 12 μm² per μm³ and ε is −2.7 + 5.6i for the polarisation that absorbs most. By 5 eV that cross-section has risen further, to 80. The sphere's plasmon needs ε₁ near −3.5 and a small ε₂.", "From 2.16 eV to 4.71 eV, ε₁ is negative for one polarisation and positive for another, and that is the widest of several such stretches. But to count as hyperbolic it has to be larger in size than ε₂ in both, and no such range is 0.05 eV wide. Within that stretch it comes nearest at 2.80 eV, where ε is 6.3 + 14i along a, −1.0 + 17i along b and −7.9 + 17i along c."]}, "run_times": {"this_property": ["r²SCAN single point with independent-particle optics (14 atoms, 200 k-points, 100-point k-mesh for the optics, 213 bands, k·p interpolation between the k-points): 96 s on 4 vCPUs (AMD EPYC)."]}}